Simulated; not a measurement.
{"formula": "Ce3NiPt2InSn2", "space_group": "Amm2", "property": "orbital make-up of the electronic states", "method": {"name": "r²SCAN, with Löwdin's projections of the states", "program": "our DFT code", "known_error": "In our tests on 61 crystals, our DFT code and VASP agreed within 0.05 eV on a centre and 1 point on a share nine times in ten, but another choice of orbitals often changes a share by 10 to 60% of itself, and typically moves a centre by 0.1 eV, or by 0.3 for an early metal's d and 0.7 for a metal's p."}, "notes": ["Our DFT code projects the states on free atoms' orbitals, made orthogonal by Löwdin's method, and our own script averages over energy, so counts and shares are approximate.", "A shell's centre is the mean energy of the middle 80% of its filled states, over all its element's atoms, and its marks are the means around their 10% and 90% points. Its count includes its share of the bonds, so a formally empty shell has one too.", "Energies are from the Fermi level, and states are counted down to −12 eV, or −17 for Ce 5d, In 5s, In 5p, Sn 5s and Sn 5p. A shell may have gaps between its marks, so its centre is a mean and needn't be a level. Weight in a distant band can pull a mark far out, and the centre too.", "Densities of states are of both spins, and are converged to about 5%, except beside narrow peaks and in dips. Those at the Fermi level are averaged over about 0.1 eV, so beside a steep edge they take in its tail.", "The rest of the states lies in shells that aren't named, such as most elements' outer s, or in no orbital, as between the atoms. Most metals' empty p shells aren't projected on, so their neighbours' counts and shares take in part of that weight.", "The d shell of Ce is wide enough to take in part of the neighbours' states, so its weight in the filled states and at the Fermi level can be too high.", "The remaining notes are on the crystal's structure and ground state.", "r²SCAN leaves the 4f electron of trivalent Ce at the Fermi level, which can make an insulator a metal. A partly filled 4f shell has several states in r²SCAN, and a calculation can end in one that is up to 0.1 eV per atom above the lowest.", "r²SCAN can give a metal moments that are too large, or that the real one lacks, and can choose the wrong order."], "caution": "The crystal's structure or ground state is in some doubt; see the notes after the results.", "values": {"filled_shells": {"Ce 5d": {"electrons_per_atom": 2.2, "centre_eV": -2.7, "lower_mark_eV": -6.0, "upper_mark_eV": -0.4}, "Ce 4f": {"electrons_per_atom": 1.2, "centre_eV": -0.29, "lower_mark_eV": -2.2, "upper_mark_eV": -0.1}, "Ni 3d": {"electrons_per_atom": 8.9, "centre_eV": -1.87, "lower_mark_eV": -2.7, "upper_mark_eV": -1.0}, "Pt 5d": {"electrons_per_atom": 8.9, "centre_eV": -3.57, "lower_mark_eV": -4.3, "upper_mark_eV": -2.5}, "In 5s": {"electrons_per_atom": 1.1, "centre_eV": -5.63, "lower_mark_eV": -7.8, "upper_mark_eV": -2.1}, "In 5p": {"electrons_per_atom": 2.1, "centre_eV": -2.43, "lower_mark_eV": -6.1, "upper_mark_eV": -0.5}, "Sn 5s": {"electrons_per_atom": 1.3, "centre_eV": -7.6, "lower_mark_eV": -9.3, "upper_mark_eV": -3.1}, "Sn 5p": {"electrons_per_atom": 2.7, "centre_eV": -2.78, "lower_mark_eV": -5.5, "upper_mark_eV": -0.6}}, "states_at_the_fermi_level_per_eV_per_atom": 0.81, "mean_states_per_eV_per_atom_in_ranges_from_the_fermi_level": {"−1.5 to 0 eV": 0.83, "−0.3 to 0 eV": 1.26, "0 to 0.3 eV": 0.43, "0 to 1.5 eV": 1.49}, "shares_at_the_fermi_level_percent": {"Ce 4f": 72, "Ce 5d": 12, "Sn 5p": 4, "In 5p": 3, "Ni 3d": 2, "Pt 5d": 2, "the rest": 4}, "states_at_the_fermi_level_per_eV_per_atom_of_its_element": {"Ce 5d": 0.29, "Ce 4f": 1.75, "Ni 3d": 0.16, "Pt 5d": 0.073, "In 5s": 0.018, "In 5p": 0.19, "Sn 5s": 0.017, "Sn 5p": 0.16}}, "structure": {"cell": {"a": 4.068, "b": 13.139, "c": 7.582}, "sites": [["Ce", "2a", 0, 0, 0], ["Ce", "4d", 0, 0.2074, 0.3769], ["Ni", "2a", 0, 0, 0.5955], ["Pt", "4e", 0.5, 0.1658, 0.0852], ["In", "2b", 0.5, 0, 0.345], ["Sn", "4e", 0.5, 0.1196, 0.703]], "relaxed_in": "r²SCAN", "starting_structure": "a calculated one from the Open Quantum Materials Database"}, "ground_state": {"method": "r²SCAN", "program": "our DFT code", "energy_above_hull_meV_per_atom": 0, "magnetic_order": "antiferromagnetic", "kind_of_order_is_decided_in_this_method": false}, "notes_on_the_results": {"notes": ["Within 1.5 eV of the Fermi level the density of states, per eV and atom and averaged over about 0.1 eV, is highest (4.68) at the upper end of that range. Within 1.5 eV of the Fermi level it is lowest (0.41) at +0.20 eV.", "These states are calculated without spin–orbit coupling, which would split Ce 4f, In 5p, Pt 5d and Sn 5p.", "The remaining notes are on the crystal's structure and ground state.", "The magnetic order is undecided, since the lowest states are too close to rank with confidence.", "Spin–orbit coupling takes the ground state's density of states at the Fermi level from 0.81 to 1.19 per eV per atom. So large a change may come from a sharp peak, and is then unreliable."]}, "run_times": {"this_property": ["Our DFT code, r²SCAN single point with density of states (18 atoms, 180 k-points, 800-point k-mesh for the density of states, spin-polarised): 10 min on 16 vCPUs (Intel Xeon)."]}}